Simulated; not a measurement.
{"formula": "LaNiC2", "space_group": "Amm2", "property": "surface energy and work function", "of": {"face": "(1 0 0)", "termination": "half a plane of La, with NiC2 at 2.01 Å beneath it as cut"}, "method": {"name": "r²SCAN on a slab", "program": "dft", "known_error": "In our r²SCAN tests, work functions were 0.2 eV too low on average and up to 0.7 (37 faces of 16 crystals), and five elements' mean surface energies within 21% of measurement; compounds' are untested."}, "notes": ["Those differ slightly, which adds to the error of any difference between the runs, and can by itself fail a check.", "The slab has no spin, so any moment that Ni would take up at the face is left out.", "The surface stress is rough: in our test on one face of a metal, it went from 0.8 to 1.9 N/m with the mesh and the thickness.", "The cut leaves half of one plane on each side, and a face that ends in a whole plane can have very different values.", "The cut breaks 28.8 La–C (2.81 to 2.83 Å), 21.6 La–Ni (3.10 to 3.11 Å) and 14.4 La–La (3.81 Å) bonds per nm², for the two new faces together.", "The slab is bare and stoichiometric. A learned potential (PET-OMat) chose its cut and starting positions, from which r²SCAN relaxed it. A reconstruction may have been missed, and no other thickness was tried."], "structure": {"cell": {"a": 4.012, "b": 4.535, "c": 6.115}, "sites": [["La", "2a", 0, 0, 0], ["Ni", "2b", 0.5, 0, 0.389], ["C", "4e", 0.5, 0.1495, 0.6986]], "relaxed_in": "r²SCAN", "starting_structure": "a calculated one from the Materials Project", "slab": {"atoms": 32, "thickness_A": 16.0, "surface_cell": {"a": 4.54, "b": 6.12, "gamma": 90.0}}}, "values": {"surface_energy_J_per_m2": 1.55, "work_function_eV": 2.47, "tensile_surface_stress_averaged_over_directions_N_per_m": 1.3, "outer_atoms_move_out_from_slab_middle_A": {"La": -0.33}}, "ground_state": {"method": "r²SCAN", "program": "dft", "energy_above_hull_meV_per_atom": 0, "magnetic_order": "none"}, "notes_on_the_results": {"notes": ["Another cut of this face gives 1.59 J/m², as the mean of its two sides."]}, "run_times": {"this_property": ["The learned potential PET-OMat, first guess at the structure, which DFT may not use (4 atoms): 11 s on 4 vCPUs (AMD EPYC).", "The learned potential PET-OMat, screening and relaxations of candidate slabs, 3 runs (at most 112 atoms): from 43 s (1 face) to 1.9 min (12 faces) on 16 vCPUs, summing to 3.4 min.", "r²SCAN relaxation in a fixed cell, 5 runs (cell with vacuum): from 29 s (16 atoms, 90 k-points, 6 steps) to 2.1 min (32 atoms, 50 k-points, 8 steps) on 16 vCPUs (AMD EPYC), summing to 5.8 min.", "r²SCAN single point, 6 runs: from 17 s (8 atoms, 1,836 k-points) to 79 s (24 atoms, 150 k-points, cell with vacuum) on 16 vCPUs (AMD EPYC), summing to 4.3 min.", "r²SCAN single point, 3 runs (4 atoms): from 16 s (3,825 k-points) to 67 s (3,750 k-points) on 4 vCPUs (AMD EPYC), summing to 1.8 min.", "r²SCAN single point (32 atoms, 108 k-points, cell with vacuum): 2.0 min on 16 vCPUs (AMD EPYC).", "Together these used 4.3 vCPU-hours.", "These runs were for 5 cuts of its faces together."]}}